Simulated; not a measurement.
{"material": "amorphous Sm₀.₉Ti₀.₁O₁.₃₃N₀.₁₅ on 4H-SiC", "family": "amorphous insulators on GaN and silicon carbide", "design": {"channel": "4H-SiC", "host": "Sm", "guest": "Ti", "share": 0.1, "nitrogen": 0.1}, "what": "one periodic stack of partly crystallised Sm₀.₉Ti₀.₁O₁.₃₃N₀.₁₅ and 4H-SiC(0001), with two interfaces", "formula": "Sm33Ti4C120H24N7O59Si120", "method": "Quenched from the melt with the learned potential PET-MAD, and partly relaxed in r²SCAN (our DFT code) with the channel's inner planes held. The barriers use this stack's line-up, HSE06 edges for the channel, and dielectric-dependent PBE0 edges for the vibrating glass. The channel is two mirrored halves, whose backs are capped with hydrogen and face each other across a gap.", "check_against_measurements": {"summary": "Barriers for holes were compared with 18 photoemission values from three groups, mostly of simple oxides on GaN. A change of insulator within one group's values was 0.63 eV off, against 1.03 eV for predicting no change, but among the metal oxides alone it was hardly better than predicting no change. Barriers for electrons failed the same check (1.6 eV off, no better than no change), and oxynitrides, the interface's own dipole and the other properties are unchecked.", "properties": {"barrier for holes": {"bar": "missed, with an error in a change of 0.63 eV, where 0.5 was allowed and predicting no change gives 1.03", "least_change_taken_as_resolved": "0.65 eV"}}, "failed": {"barrier for electrons": "an error in a change of 1.63 eV, against a bar of 0.50 and 1.60 for predicting no change"}}, "known_limit": "Against 12 measured cases on GaN and SiC, ten of this method's conduction edges were within about 0.8 eV, as often high as low. MgO's was about 3 eV too low, and that of an oxide of Al and Ti 1.5 eV too high. So a change in the barrier for electrons between insulators was no better than predicting none. Where our DFT code holds a lanthanide's 4f shell in the core, it uses pslibrary's PAW files with an added f projector. That projector was set by agreement with VASP, so a repeat in VASP isn't wholly independent.", "caveats": ["The learned potential treated Sm as Y. DFT has Sm with its 4f shell in the core, so the edges leave out any 4f levels.", "By our own rule, a cell is partly crystallised if its cations' strongest Bragg peak is over half a perfect crystal's. Glassy ones have 0.15 to 0.4 of it, and some lie between.", "The hybrid's gaps of these glasses can miss those of real films by about 2 eV either way. Silica's is 9.9 eV against a measured 8.9 (Afanas'ev and Stesmans, 2000), and MgO's barriers on GaN are 2.3 eV for holes and 0.1 for electrons, against a measured 1.2 and 2.8 (Supardan and colleagues, 2019)."], "caution": "Some of these results are doubtful; see the notes after them.", "quench_ps": 13.8, "partly_crystallised": true, "strongest_bragg_peak_of_the_cations": 0.712, "barriers_ev": {"electrons": 0.168, "holes": 0.681}, "r2scan_gap_at_one_k_point_ev": 1.298, "largest_force_left_ev_angstrom": 0.747, "structure_from_learned_potential": {"lattice_angstrom": [[9.228, 5.328, 0.0], [-9.228, 5.328, 0.0], [0.0, 0.0, 45.035]], "sites_fractional": [["Si", 0.9998, 0.5028, 0.609], ["Si", 0.1616, 0.8344, 0.6088], ["Si", 0.0011, 0.0033, 0.6091], ["Si", 0.1719, 0.3431, 0.6097], ["Si", 0.3337, 0.6715, 0.608], ["Si", 0.3349, 0.1669, 0.6096], ["Si", 0.5012, 0.5059, 0.6098], ["Si", 0.6683, 0.8371, 0.6096], ["Si", 0.4975, 0.0007, 0.6085], ["Si", 0.6669, 0.3346, 0.6083], ["Si", 0.8307, 0.6637, 0.61], ["Si", 0.8389, 0.173, 0.6076], ["C", 0.1662, 0.6697, 0.5943], ["C", 0.3317, 1.0, 0.5943], ["C", 0.1688, 0.1712, 0.5954], ["C", 0.3369, 0.5061, 0.5941], ["C", 0.5019, 0.8364, 0.5945], ["C", 0.5002, 0.337, 0.5951], ["C", 0.668, 0.6699, 0.5953], ["C", 0.8341, 0.0026, 0.5944], ["C", 0.6665, 0.1668, 0.5945], ["C", 0.8335, 0.5015, 0.5942], ["C", 0.9956, 0.8332, 0.5948], ["C", 0.0035, 0.3385, 0.5939], ["Si", 0.1664, 0.667, 0.5528], ["Si", 0.3328, 0.9998, 0.5528], ["Si", 0.167, 0.1676, 0.5534], ["Si", 0.3339, 0.5008, 0.5528], ["Si", 0.5004, 0.8337, 0.5528], ["Si", 0.5002, 0.3342, 0.5532], ["Si", 0.667, 0.6672, 0.5533], ["Si", 0.8333, 0.0001, 0.5529], ["Si", 0.6665, 0.167, 0.5527], ["Si", 0.833, 0.5, 0.5528], ["Si", 0.9988, 0.8329, 0.5531], ["Si", 0.001, 0.3344, 0.5527], ["C", 0.1667, 0.5, 0.5387], ["C", 0.3333, 0.8333, 0.5387], ["C", 0.1667, 1.0, 0.5387], ["C", 0.3333, 0.3333, 0.5387], ["C", 0.5, 0.6667, 0.5387], ["C", 0.5, 0.1667, 0.5387], ["C", 0.6667, 0.5, 0.5387], ["C", 0.8333, 0.8333, 0.5387], ["C", 0.6667, 1.0, 0.5387], ["C", 0.8333, 0.3333, 0.5387], ["C", 0.0, 0.6667, 0.5387], ["C", 0.0, 0.1667, 0.5387], ["Si", 0.1667, 0.5, 0.4967], ["Si", 0.3333, 0.8333, 0.4967], ["Si", 0.1667, 1.0, 0.4967], ["Si", 0.3333, 0.3333, 0.4967], ["Si", 0.5, 0.6667, 0.4967], ["Si", 0.5, 0.1667, 0.4967], ["Si", 0.6667, 0.5, 0.4967], ["Si", 0.8333, 0.8333, 0.4967], ["Si", 0.6667, 1.0, 0.4967], ["Si", 0.8333, 0.3333, 0.4967], ["Si", 0.0, 0.6667, 0.4967], ["Si", 0.0, 0.1667, 0.4967], ["C", 0.1667, 0.6667, 0.4827], ["C", 0.3333, 0.0, 0.4827], ["C", 0.1667, 0.1667, 0.4827], ["C", 0.3333, 0.5, 0.4827], ["C", 0.5, 0.8333, 0.4827], ["C", 0.5, 0.3333, 0.4827], ["C", 0.6667, 0.6667, 0.4827], ["C", 0.8333, 0.0, 0.4827], ["C", 0.6667, 0.1667, 0.4827], ["C", 0.8333, 0.5, 0.4827], ["C", 0.0, 0.8333, 0.4827], ["C", 0.0, 0.3333, 0.4827], ["Si", 0.1667, 0.6667, 0.4408], ["Si", 0.3333, 0.0, 0.4408], ["Si", 0.1667, 0.1667, 0.4408], ["Si", 0.3333, 0.5, 0.4408], ["Si", 0.5, 0.8333, 0.4408], ["Si", 0.5, 0.3333, 0.4408], ["Si", 0.6667, 0.6667, 0.4408], ["Si", 0.8333, 0.0, 0.4408], ["Si", 0.6667, 0.1667, 0.4408], ["Si", 0.8333, 0.5, 0.4408], ["Si", 0.0, 0.8333, 0.4408], ["Si", 0.0, 0.3333, 0.4408], ["C", 1.0, 0.5, 0.4269], ["C", 0.1667, 0.8333, 0.4269], ["C", 0.0, 0.0, 0.4269], ["C", 0.1667, 0.3333, 0.4269], ["C", 0.3333, 0.6667, 0.4269], ["C", 0.3333, 0.1667, 0.4269], ["C", 0.5, 0.5, 0.4269], ["C", 0.6667, 0.8333, 0.4269], ["C", 0.5, 1.0, 0.4269], ["C", 0.6667, 0.3333, 0.4269], ["C", 0.8333, 0.6667, 0.4269], ["C", 0.8333, 0.1667, 0.4269], ["Si", 1.0, 0.5, 0.3849], ["Si", 0.1667, 0.8333, 0.3849], ["Si", 0.0, 0.0, 0.3849], ["Si", 0.1667, 0.3333, 0.3849], ["Si", 0.3333, 0.6667, 0.3849], ["Si", 0.3333, 0.1667, 0.3849], ["Si", 0.5, 0.5, 0.3849], ["Si", 0.6667, 0.8333, 0.3849], ["Si", 0.5, 1.0, 0.3849], ["Si", 0.6667, 0.3333, 0.3849], ["Si", 0.8333, 0.6667, 0.3849], ["Si", 0.8333, 0.1667, 0.3849], ["C", 0.1667, 0.6667, 0.3709], ["C", 0.3333, 0.0, 0.3709], ["C", 0.1667, 0.1667, 0.3709], ["C", 0.3333, 0.5, 0.3709], ["C", 0.5, 0.8333, 0.3709], ["C", 0.5, 0.3333, 0.3709], ["C", 0.6667, 0.6667, 0.3709], ["C", 0.8333, 0.0, 0.3709], ["C", 0.6667, 0.1667, 0.3709], ["C", 0.8333, 0.5, 0.3709], ["C", 0.0, 0.8333, 0.3709], ["C", 0.0, 0.3333, 0.3709], ["H", 0.1667, 0.6667, 0.3471], ["H", 0.3333, 0.0, 0.3471], ["H", 0.1667, 0.1667, 0.3471], ["H", 0.3333, 0.5, 0.3471], ["H", 0.5, 0.8333, 0.3471], ["H", 0.5, 0.3333, 0.3471], ["H", 0.6667, 0.6667, 0.3471], ["H", 0.8333, 0.0, 0.3471], ["H", 0.6667, 0.1667, 0.3471], ["H", 0.8333, 0.5, 0.3471], ["H", 0.0, 0.8333, 0.3471], ["H", 0.0, 0.3333, 0.3471], ["Si", 0.9994, 0.4988, 0.0003], ["Si", 0.1649, 0.8281, 0.9982], ["Si", 0.0008, 0.9981, 0.9989], ["Si", 0.1722, 0.338, 0.9956], ["Si", 0.3378, 0.6689, 0.9993], ["Si", 0.3319, 0.1632, 0.9967], ["Si", 0.5022, 0.5016, 0.999], ["Si", 0.6664, 0.8312, 0.0003], ["Si", 0.4982, 0.9971, 0.9987], ["Si", 0.6639, 0.3313, 0.0081], ["Si", 0.8299, 0.6626, 0.0005], ["Si", 0.8384, 0.168, 0.0], ["C", 0.1674, 0.6645, 0.0135], ["C", 0.3324, 0.9973, 0.0128], ["C", 0.1673, 0.1677, 0.0119], ["C", 0.3353, 0.5009, 0.0129], ["C", 0.5016, 0.8349, 0.0139], ["C", 0.4974, 0.3315, 0.0138], ["C", 0.667, 0.6658, 0.0146], ["C", 0.8345, 0.9997, 0.0136], ["C", 0.6671, 0.1646, 0.0131], ["C", 0.8325, 0.4979, 0.0148], ["C", 0.9991, 0.8304, 0.0131], ["C", 0.0034, 0.3341, 0.0132], ["Si", 0.1674, 0.6665, 0.0555], ["Si", 0.3324, 0.999, 0.055], ["Si", 0.1667, 0.167, 0.0546], ["Si", 0.3332, 0.5, 0.0551], ["Si", 0.4996, 0.8332, 0.0558], ["Si", 0.4983, 0.3329, 0.0564], ["Si", 0.6665, 0.6669, 0.056], ["Si", 0.8343, 0.0001, 0.0557], ["Si", 0.6665, 0.1653, 0.0565], ["Si", 0.8339, 0.5005, 0.0571], ["Si", 0.0003, 0.8336, 0.0554], ["Si", 0.0019, 0.3335, 0.0553], ["C", 0.1667, 0.5, 0.0698], ["C", 0.3333, 0.8333, 0.0698], ["C", 0.1667, 1.0, 0.0698], ["C", 0.3333, 0.3333, 0.0698], ["C", 0.5, 0.6667, 0.0698], ["C", 0.5, 0.1667, 0.0698], ["C", 0.6667, 0.5, 0.0698], ["C", 0.8333, 0.8333, 0.0698], ["C", 0.6667, 1.0, 0.0698], ["C", 0.8333, 0.3333, 0.0698], ["C", 0.0, 0.6667, 0.0698], ["C", 0.0, 0.1667, 0.0698], ["Si", 0.1667, 0.5, 0.1118], ["Si", 0.3333, 0.8333, 0.1118], ["Si", 0.1667, 1.0, 0.1118], ["Si", 0.3333, 0.3333, 0.1118], ["Si", 0.5, 0.6667, 0.1118], ["Si", 0.5, 0.1667, 0.1118], ["Si", 0.6667, 0.5, 0.1118], ["Si", 0.8333, 0.8333, 0.1118], ["Si", 0.6667, 1.0, 0.1118], ["Si", 0.8333, 0.3333, 0.1118], ["Si", 0.0, 0.6667, 0.1118], ["Si", 0.0, 0.1667, 0.1118], ["C", 0.1667, 0.6667, 0.1258], ["C", 0.3333, 0.0, 0.1258], ["C", 0.1667, 0.1667, 0.1258], ["C", 0.3333, 0.5, 0.1258], ["C", 0.5, 0.8333, 0.1258], ["C", 0.5, 0.3333, 0.1258], ["C", 0.6667, 0.6667, 0.1258], ["C", 0.8333, 0.0, 0.1258], ["C", 0.6667, 0.1667, 0.1258], ["C", 0.8333, 0.5, 0.1258], ["C", 0.0, 0.8333, 0.1258], ["C", 0.0, 0.3333, 0.1258], ["Si", 0.1667, 0.6667, 0.1677], ["Si", 0.3333, 0.0, 0.1677], ["Si", 0.1667, 0.1667, 0.1677], ["Si", 0.3333, 0.5, 0.1677], ["Si", 0.5, 0.8333, 0.1677], ["Si", 0.5, 0.3333, 0.1677], ["Si", 0.6667, 0.6667, 0.1677], ["Si", 0.8333, 0.0, 0.1677], ["Si", 0.6667, 0.1667, 0.1677], ["Si", 0.8333, 0.5, 0.1677], ["Si", 0.0, 0.8333, 0.1677], ["Si", 0.0, 0.3333, 0.1677], ["C", 1.0, 0.5, 0.1816], ["C", 0.1667, 0.8333, 0.1816], ["C", 0.0, 0.0, 0.1816], ["C", 0.1667, 0.3333, 0.1816], ["C", 0.3333, 0.6667, 0.1816], ["C", 0.3333, 0.1667, 0.1816], ["C", 0.5, 0.5, 0.1816], ["C", 0.6667, 0.8333, 0.1816], ["C", 0.5, 1.0, 0.1816], ["C", 0.6667, 0.3333, 0.1816], ["C", 0.8333, 0.6667, 0.1816], ["C", 0.8333, 0.1667, 0.1816], ["Si", 1.0, 0.5, 0.2236], ["Si", 0.1667, 0.8333, 0.2236], ["Si", 0.0, 0.0, 0.2236], ["Si", 0.1667, 0.3333, 0.2236], ["Si", 0.3333, 0.6667, 0.2236], ["Si", 0.3333, 0.1667, 0.2236], ["Si", 0.5, 0.5, 0.2236], ["Si", 0.6667, 0.8333, 0.2236], ["Si", 0.5, 1.0, 0.2236], ["Si", 0.6667, 0.3333, 0.2236], ["Si", 0.8333, 0.6667, 0.2236], ["Si", 0.8333, 0.1667, 0.2236], ["C", 0.1667, 0.6667, 0.2376], ["C", 0.3333, 0.0, 0.2376], ["C", 0.1667, 0.1667, 0.2376], ["C", 0.3333, 0.5, 0.2376], ["C", 0.5, 0.8333, 0.2376], ["C", 0.5, 0.3333, 0.2376], ["C", 0.6667, 0.6667, 0.2376], ["C", 0.8333, 0.0, 0.2376], ["C", 0.6667, 0.1667, 0.2376], ["C", 0.8333, 0.5, 0.2376], ["C", 0.0, 0.8333, 0.2376], ["C", 0.0, 0.3333, 0.2376], ["H", 0.1667, 0.6667, 0.2614], ["H", 0.3333, 0.0, 0.2614], ["H", 0.1667, 0.1667, 0.2614], ["H", 0.3333, 0.5, 0.2614], ["H", 0.5, 0.8333, 0.2614], ["H", 0.5, 0.3333, 0.2614], ["H", 0.6667, 0.6667, 0.2614], ["H", 0.8333, 0.0, 0.2614], ["H", 0.6667, 0.1667, 0.2614], ["H", 0.8333, 0.5, 0.2614], ["H", 0.0, 0.8333, 0.2614], ["H", 0.0, 0.3333, 0.2614], ["O", 0.49, 0.979, 0.9044], ["O", 0.5094, 0.4978, 0.9637], ["O", 0.1025, 0.6159, 0.8523], ["Sm", 0.7815, 0.4228, 0.673], ["Sm", 0.3891, 0.3288, 0.6781], ["Sm", 0.1635, 0.5313, 0.9352], ["O", 0.5079, 0.9992, 0.962], ["O", 0.7628, 0.9589, 0.8115], ["O", 0.2606, 0.1735, 0.8161], ["O", 0.9755, 0.0356, 0.7569], ["O", 0.2189, 0.3948, 0.7759], ["O", 0.4947, 0.9957, 0.6448], ["O", 0.3534, 0.6842, 0.824], ["Ti", 0.2983, 0.7363, 0.8579], ["O", 0.7684, 0.7502, 0.7693], ["O", 0.0231, 0.8109, 0.7153], ["Sm", 0.5667, 0.7196, 0.8037], ["O", 0.9851, 0.5026, 0.9643], ["Sm", 0.4399, 0.3467, 0.9279], ["O", 0.9557, 0.3942, 0.9102], ["O", 0.1608, 0.8176, 0.9623], ["N", 0.5387, 0.0415, 0.772], ["O", 0.1576, 0.9063, 0.7759], ["O", 0.3176, 0.6725, 0.8961], ["Sm", 0.0016, 0.1637, 0.9344], ["O", 0.7368, 0.5455, 0.8569], ["Ti", 0.3417, 0.3308, 0.7894], ["O", 0.6955, 0.7175, 0.7074], ["N", 0.9977, 0.5065, 0.6466], ["O", 0.8454, 0.0007, 0.6967], ["O", 0.9247, 0.6848, 0.8077], ["O", 0.3066, 0.1229, 0.8938], ["Sm", 0.5967, 0.5467, 0.7418], ["O", 0.3307, 0.6796, 0.6445], ["O", 0.1504, 0.8374, 0.6444], ["Ti", 0.1508, 0.5142, 0.6664], ["O", 0.3845, 0.2354, 0.7598], ["Sm", 0.7154, 0.1407, 0.8086], ["O", 0.2649, 0.6695, 0.6987], ["O", 0.1539, 0.6246, 0.7616], ["O", 0.5005, 0.5146, 0.6458], ["Sm", 0.7172, 0.4615, 0.8089], ["Sm", 0.969, 0.729, 0.8566], ["Sm", 0.9524, 0.9207, 0.7978], ["Sm", 0.5112, 0.152, 0.8725], ["O", 0.9885, 0.9433, 0.8483], ["Sm", 0.8012, 0.9712, 0.864], ["O", 0.0078, 0.1731, 0.8855], ["O", 0.3484, 0.6823, 0.9627], ["O", 0.1927, 0.1865, 0.7013], ["Sm", 0.3089, 0.8801, 0.6766], ["O", 0.053, 0.3884, 0.6985], ["N", 0.1718, 0.3512, 0.9572], ["O", 0.9973, 0.0041, 0.645], ["Sm", 0.3081, 0.9863, 0.9332], ["O", 0.7192, 0.2297, 0.6991], ["O", 0.7572, 0.962, 0.9129], ["O", 0.347, 0.1656, 0.6449], ["O", 0.8479, 0.1806, 0.6434], ["Sm", 0.8908, 0.8247, 0.6786], ["O", 0.1368, 0.3559, 0.8389], ["Sm", 0.0254, 0.1884, 0.6765], ["O", 0.4186, 0.4051, 0.8754], ["Ti", 0.5905, 0.5727, 0.8728], ["Sm", 0.7456, 0.9045, 0.7394], ["O", 0.7384, 0.1414, 0.8594], ["N", 0.1845, 0.3719, 0.6469], ["Sm", 0.9769, 0.6784, 0.7584], ["Sm", 0.1344, 0.5045, 0.8061], ["O", 0.5936, 0.3939, 0.7024], ["Sm", 0.6807, 0.0418, 0.6747], ["N", 0.3384, 0.1653, 0.9597], ["Sm", 0.1999, 0.2065, 0.8608], ["Sm", 0.8385, 0.5053, 0.928], ["Sm", 0.2138, 0.4873, 0.7326], ["Sm", 0.3887, 0.8417, 0.7452], ["O", 0.4007, 0.4978, 0.7108], ["O", 0.7483, 0.4629, 0.7583], ["O", 0.5644, 0.2209, 0.8245], ["Sm", 0.6821, 0.1401, 0.9288], ["O", 0.3358, 0.92, 0.847], ["O", 0.666, 0.8391, 0.6459], ["O", 0.502, 0.7257, 0.7576], ["O", 0.8381, 0.1707, 0.9637], ["O", 0.6635, 0.8223, 0.9644], ["Sm", 0.5732, 0.2155, 0.735], ["Sm", 0.8227, 0.802, 0.9345], ["O", 0.8217, 0.6456, 0.6463], ["O", 0.9286, 0.7155, 0.9046], ["Sm", 0.4987, 0.6839, 0.6807], ["O", 0.6126, 0.6418, 0.9105], ["N", 0.5194, 0.4887, 0.7965], ["Sm", 0.3595, 0.0395, 0.8025], ["O", 0.8202, 0.6425, 0.9645], ["O", 0.9881, 0.9879, 0.9619], ["O", 0.3628, 0.0156, 0.7166], ["Sm", 0.958, 0.341, 0.864], ["O", 0.6203, 0.7373, 0.8537], ["Sm", 0.515, 0.7942, 0.9266], ["O", 0.8882, 0.3699, 0.8134], ["O", 0.5368, 0.8838, 0.7061], ["N", 0.6283, 0.307, 0.9147], ["Sm", 0.1667, 0.0379, 0.7356]]}, "structure_after_r2scan": {"lattice_angstrom": [[9.228, 5.328, 0.0], [-9.228, 5.328, 0.0], [0.0, 0.0, 45.035]], "sites_fractional": [["Si", 0.0064, 0.506, 0.6084], ["Si", 0.16, 0.8346, 0.6085], ["Si", 0.0004, 0.0037, 0.6083], ["Si", 0.1718, 0.3416, 0.6093], ["Si", 0.3352, 0.6719, 0.6077], ["Si", 0.3297, 0.1625, 0.6085], ["Si", 0.4998, 0.5017, 0.6097], ["Si", 0.6678, 0.8334, 0.6084], ["Si", 0.4928, 0.9974, 0.6083], ["Si", 0.6647, 0.3342, 0.5996], ["Si", 0.828, 0.6615, 0.6089], ["Si", 0.8375, 0.1772, 0.6078], ["C", 0.1685, 0.672, 0.5939], ["C", 0.3297, 0.9984, 0.5939], ["C", 0.1675, 0.1705, 0.5948], ["C", 0.337, 0.5051, 0.5943], ["C", 0.5022, 0.8364, 0.5944], ["C", 0.4974, 0.3339, 0.5945], ["C", 0.6654, 0.6659, 0.5946], ["C", 0.8328, 0.0051, 0.5951], ["C", 0.6637, 0.1657, 0.5945], ["C", 0.8346, 0.4996, 0.5939], ["C", 0.9938, 0.8324, 0.5945], ["C", 0.0032, 0.3382, 0.5939], ["Si", 0.1675, 0.6676, 0.5526], ["Si", 0.3318, 0.9986, 0.5526], ["Si", 0.1664, 0.1671, 0.553], ["Si", 0.3342, 0.5013, 0.5529], ["Si", 0.4998, 0.8333, 0.5527], ["Si", 0.4987, 0.3335, 0.5518], ["Si", 0.6662, 0.6669, 0.5529], ["Si", 0.8337, 0.001, 0.553], ["Si", 0.6659, 0.1655, 0.5517], ["Si", 0.8344, 0.5005, 0.5516], ["Si", 0.9985, 0.8333, 0.5529], ["Si", 0.0015, 0.3341, 0.5526], ["C", 0.1667, 0.5, 0.5387], ["C", 0.3333, 0.8333, 0.5387], ["C", 0.1667, 1.0, 0.5387], ["C", 0.3333, 0.3333, 0.5387], ["C", 0.5, 0.6667, 0.5387], ["C", 0.5, 0.1667, 0.5387], ["C", 0.6667, 0.5, 0.5387], ["C", 0.8333, 0.8333, 0.5387], ["C", 0.6667, 1.0, 0.5387], ["C", 0.8333, 0.3333, 0.5387], ["C", 0.0, 0.6667, 0.5387], ["C", 0.0, 0.1667, 0.5387], ["Si", 0.1667, 0.5, 0.4967], ["Si", 0.3333, 0.8333, 0.4967], ["Si", 0.1667, 1.0, 0.4967], ["Si", 0.3333, 0.3333, 0.4967], ["Si", 0.5, 0.6667, 0.4967], ["Si", 0.5, 0.1667, 0.4967], ["Si", 0.6667, 0.5, 0.4967], ["Si", 0.8333, 0.8333, 0.4967], ["Si", 0.6667, 1.0, 0.4967], ["Si", 0.8333, 0.3333, 0.4967], ["Si", 0.0, 0.6667, 0.4967], ["Si", 0.0, 0.1667, 0.4967], ["C", 0.1667, 0.6667, 0.4827], ["C", 0.3333, 0.0, 0.4827], ["C", 0.1667, 0.1667, 0.4827], ["C", 0.3333, 0.5, 0.4827], ["C", 0.5, 0.8333, 0.4827], ["C", 0.5, 0.3333, 0.4827], ["C", 0.6667, 0.6667, 0.4827], ["C", 0.8333, 0.0, 0.4827], ["C", 0.6667, 0.1667, 0.4827], ["C", 0.8333, 0.5, 0.4827], ["C", 0.0, 0.8333, 0.4827], ["C", 0.0, 0.3333, 0.4827], ["Si", 0.1667, 0.6667, 0.4408], ["Si", 0.3333, 0.0, 0.4408], ["Si", 0.1667, 0.1667, 0.4408], ["Si", 0.3333, 0.5, 0.4408], ["Si", 0.5, 0.8333, 0.4408], ["Si", 0.5, 0.3333, 0.4408], ["Si", 0.6667, 0.6667, 0.4408], ["Si", 0.8333, 0.0, 0.4408], ["Si", 0.6667, 0.1667, 0.4408], ["Si", 0.8333, 0.5, 0.4408], ["Si", 0.0, 0.8333, 0.4408], ["Si", 0.0, 0.3333, 0.4408], ["C", 1.0, 0.5, 0.4269], ["C", 0.1667, 0.8333, 0.4269], ["C", 0.0, 0.0, 0.4269], ["C", 0.1667, 0.3333, 0.4269], ["C", 0.3333, 0.6667, 0.4269], ["C", 0.3333, 0.1667, 0.4269], ["C", 0.5, 0.5, 0.4269], ["C", 0.6667, 0.8333, 0.4269], ["C", 0.5, 1.0, 0.4269], ["C", 0.6667, 0.3333, 0.4269], ["C", 0.8333, 0.6667, 0.4269], ["C", 0.8333, 0.1667, 0.4269], ["Si", 1.0, 0.5, 0.3849], ["Si", 0.1667, 0.8333, 0.3849], ["Si", 0.0, 0.0, 0.3849], ["Si", 0.1667, 0.3333, 0.3849], ["Si", 0.3333, 0.6667, 0.3849], ["Si", 0.3333, 0.1667, 0.3849], ["Si", 0.5, 0.5, 0.3849], ["Si", 0.6667, 0.8333, 0.3849], ["Si", 0.5, 1.0, 0.3849], ["Si", 0.6667, 0.3333, 0.3849], ["Si", 0.8333, 0.6667, 0.3849], ["Si", 0.8333, 0.1667, 0.3849], ["C", 0.1667, 0.6667, 0.3709], ["C", 0.3333, 0.0, 0.3709], ["C", 0.1667, 0.1667, 0.3709], ["C", 0.3333, 0.5, 0.3709], ["C", 0.5, 0.8333, 0.3709], ["C", 0.5, 0.3333, 0.3709], ["C", 0.6667, 0.6667, 0.3709], ["C", 0.8333, 0.0, 0.3709], ["C", 0.6667, 0.1667, 0.3709], ["C", 0.8333, 0.5, 0.3709], ["C", 0.0, 0.8333, 0.3709], ["C", 0.0, 0.3333, 0.3709], ["H", 0.1667, 0.6667, 0.3471], ["H", 0.3333, 0.0, 0.3471], ["H", 0.1667, 0.1667, 0.3471], ["H", 0.3333, 0.5, 0.3471], ["H", 0.5, 0.8333, 0.3471], ["H", 0.5, 0.3333, 0.3471], ["H", 0.6667, 0.6667, 0.3471], ["H", 0.8333, 0.0, 0.3471], ["H", 0.6667, 0.1667, 0.3471], ["H", 0.8333, 0.5, 0.3471], ["H", 0.0, 0.8333, 0.3471], ["H", 0.0, 0.3333, 0.3471], ["Si", 0.9941, 0.4953, 0.0015], ["Si", 0.1606, 0.825, 0.9996], ["Si", 0.0016, 0.0017, 0.0004], ["Si", 0.1726, 0.3441, 0.9972], ["Si", 0.3391, 0.6704, 0.0005], ["Si", 0.329, 0.1609, 0.9979], ["Si", 0.5001, 0.5039, 0.999], ["Si", 0.67, 0.8338, 0.0012], ["Si", 0.4969, 0.9964, 1.0], ["Si", 0.6639, 0.3318, 0.0083], ["Si", 0.827, 0.66, 0.0013], ["Si", 0.8354, 0.1667, 0.0007], ["C", 0.1655, 0.6623, 0.0139], ["C", 0.3298, 0.995, 0.0135], ["C", 0.1678, 0.1707, 0.0128], ["C", 0.3363, 0.503, 0.0141], ["C", 0.5032, 0.8357, 0.0147], ["C", 0.4969, 0.3327, 0.0131], ["C", 0.6655, 0.6651, 0.0149], ["C", 0.8352, 0.0013, 0.0147], ["C", 0.6654, 0.1647, 0.0138], ["C", 0.8308, 0.4979, 0.0161], ["C", 0.9967, 0.8305, 0.0136], ["C", 0.0006, 0.3327, 0.014], ["Si", 0.1671, 0.6658, 0.0557], ["Si", 0.332, 0.9983, 0.0553], ["Si", 0.1667, 0.1677, 0.0549], ["Si", 0.3336, 0.5004, 0.0555], ["Si", 0.5, 0.8334, 0.056], ["Si", 0.4987, 0.3334, 0.0562], ["Si", 0.6659, 0.6665, 0.0561], ["Si", 0.8343, 0.0004, 0.056], ["Si", 0.6664, 0.1657, 0.0567], ["Si", 0.8332, 0.5001, 0.0575], ["Si", 0.9994, 0.8333, 0.0556], ["Si", 0.0013, 0.333, 0.0556], ["C", 0.1667, 0.5, 0.0698], ["C", 0.3333, 0.8333, 0.0698], ["C", 0.1667, 1.0, 0.0698], ["C", 0.3333, 0.3333, 0.0698], ["C", 0.5, 0.6667, 0.0698], ["C", 0.5, 0.1667, 0.0698], ["C", 0.6667, 0.5, 0.0698], ["C", 0.8333, 0.8333, 0.0698], ["C", 0.6667, 1.0, 0.0698], ["C", 0.8333, 0.3333, 0.0698], ["C", 0.0, 0.6667, 0.0698], ["C", 0.0, 0.1667, 0.0698], ["Si", 0.1667, 0.5, 0.1118], ["Si", 0.3333, 0.8333, 0.1118], ["Si", 0.1667, 1.0, 0.1118], ["Si", 0.3333, 0.3333, 0.1118], ["Si", 0.5, 0.6667, 0.1118], ["Si", 0.5, 0.1667, 0.1118], ["Si", 0.6667, 0.5, 0.1118], ["Si", 0.8333, 0.8333, 0.1118], ["Si", 0.6667, 1.0, 0.1118], ["Si", 0.8333, 0.3333, 0.1118], ["Si", 0.0, 0.6667, 0.1118], ["Si", 0.0, 0.1667, 0.1118], ["C", 0.1667, 0.6667, 0.1258], ["C", 0.3333, 0.0, 0.1258], ["C", 0.1667, 0.1667, 0.1258], ["C", 0.3333, 0.5, 0.1258], ["C", 0.5, 0.8333, 0.1258], ["C", 0.5, 0.3333, 0.1258], ["C", 0.6667, 0.6667, 0.1258], ["C", 0.8333, 0.0, 0.1258], ["C", 0.6667, 0.1667, 0.1258], ["C", 0.8333, 0.5, 0.1258], ["C", 0.0, 0.8333, 0.1258], ["C", 0.0, 0.3333, 0.1258], ["Si", 0.1667, 0.6667, 0.1677], ["Si", 0.3333, 0.0, 0.1677], ["Si", 0.1667, 0.1667, 0.1677], ["Si", 0.3333, 0.5, 0.1677], ["Si", 0.5, 0.8333, 0.1677], ["Si", 0.5, 0.3333, 0.1677], ["Si", 0.6667, 0.6667, 0.1677], ["Si", 0.8333, 0.0, 0.1677], ["Si", 0.6667, 0.1667, 0.1677], ["Si", 0.8333, 0.5, 0.1677], ["Si", 0.0, 0.8333, 0.1677], ["Si", 0.0, 0.3333, 0.1677], ["C", 1.0, 0.5, 0.1816], ["C", 0.1667, 0.8333, 0.1816], ["C", 0.0, 0.0, 0.1816], ["C", 0.1667, 0.3333, 0.1816], ["C", 0.3333, 0.6667, 0.1816], ["C", 0.3333, 0.1667, 0.1816], ["C", 0.5, 0.5, 0.1816], ["C", 0.6667, 0.8333, 0.1816], ["C", 0.5, 1.0, 0.1816], ["C", 0.6667, 0.3333, 0.1816], ["C", 0.8333, 0.6667, 0.1816], ["C", 0.8333, 0.1667, 0.1816], ["Si", 1.0, 0.5, 0.2236], ["Si", 0.1667, 0.8333, 0.2236], ["Si", 0.0, 0.0, 0.2236], ["Si", 0.1667, 0.3333, 0.2236], ["Si", 0.3333, 0.6667, 0.2236], ["Si", 0.3333, 0.1667, 0.2236], ["Si", 0.5, 0.5, 0.2236], ["Si", 0.6667, 0.8333, 0.2236], ["Si", 0.5, 1.0, 0.2236], ["Si", 0.6667, 0.3333, 0.2236], ["Si", 0.8333, 0.6667, 0.2236], ["Si", 0.8333, 0.1667, 0.2236], ["C", 0.1667, 0.6667, 0.2376], ["C", 0.3333, 0.0, 0.2376], ["C", 0.1667, 0.1667, 0.2376], ["C", 0.3333, 0.5, 0.2376], ["C", 0.5, 0.8333, 0.2376], ["C", 0.5, 0.3333, 0.2376], ["C", 0.6667, 0.6667, 0.2376], ["C", 0.8333, 0.0, 0.2376], ["C", 0.6667, 0.1667, 0.2376], ["C", 0.8333, 0.5, 0.2376], ["C", 0.0, 0.8333, 0.2376], ["C", 0.0, 0.3333, 0.2376], ["H", 0.1667, 0.6667, 0.2614], ["H", 0.3333, 0.0, 0.2614], ["H", 0.1667, 0.1667, 0.2614], ["H", 0.3333, 0.5, 0.2614], ["H", 0.5, 0.8333, 0.2614], ["H", 0.5, 0.3333, 0.2614], ["H", 0.6667, 0.6667, 0.2614], ["H", 0.8333, 0.0, 0.2614], ["H", 0.6667, 0.1667, 0.2614], ["H", 0.8333, 0.5, 0.2614], ["H", 0.0, 0.8333, 0.2614], ["H", 0.0, 0.3333, 0.2614], ["O", 0.4576, 0.9219, 0.8976], ["O", 0.5008, 0.5079, 0.9628], ["O", 0.1354, 0.5979, 0.859], ["Sm", 0.828, 0.3915, 0.6783], ["Sm", 0.4094, 0.2974, 0.6822], ["Sm", 0.1578, 0.5618, 0.9363], ["O", 0.5028, 0.9966, 0.9637], ["O", 0.7725, 0.9277, 0.8118], ["O", 0.263, 0.1431, 0.8133], ["O", 0.9913, 0.0347, 0.7582], ["O", 0.2586, 0.3996, 0.78], ["O", 0.4894, 0.9949, 0.6445], ["O", 0.3912, 0.712, 0.8301], ["Ti", 0.3296, 0.744, 0.8661], ["O", 0.8074, 0.7313, 0.7678], ["O", 0.0784, 0.8122, 0.7108], ["Sm", 0.5752, 0.6948, 0.8074], ["O", 0.9651, 0.4884, 0.9662], ["Sm", 0.4352, 0.3245, 0.9277], ["O", 0.9567, 0.3675, 0.9137], ["O", 0.1452, 0.8031, 0.9636], ["N", 0.5438, 0.0078, 0.7725], ["O", 0.1744, 0.8904, 0.7728], ["O", 0.3359, 0.6348, 0.8985], ["Sm", 0.016, 0.1885, 0.9358], ["O", 0.7844, 0.5036, 0.8624], ["Ti", 0.3667, 0.3168, 0.7911], ["O", 0.7157, 0.701, 0.7075], ["N", 0.0192, 0.5231, 0.6458], ["O", 0.8522, 0.9764, 0.6957], ["O", 0.9658, 0.6691, 0.8088], ["O", 0.2934, 0.1078, 0.898], ["Sm", 0.6165, 0.5268, 0.7428], ["O", 0.3369, 0.6809, 0.6445], ["O", 0.1443, 0.8385, 0.6442], ["Ti", 0.1641, 0.516, 0.6652], ["O", 0.4089, 0.2434, 0.7576], ["Sm", 0.7317, 0.1182, 0.8078], ["O", 0.279, 0.643, 0.7003], ["O", 0.1688, 0.5976, 0.7621], ["O", 0.4981, 0.4909, 0.6458], ["Sm", 0.7513, 0.446, 0.8097], ["Sm", 0.0219, 0.7303, 0.8589], ["Sm", 0.9796, 0.9077, 0.7983], ["Sm", 0.508, 0.1418, 0.8723], ["O", 0.0081, 0.9343, 0.8497], ["Sm", 0.8073, 0.9447, 0.8643], ["O", 0.0035, 0.1494, 0.8863], ["O", 0.3563, 0.688, 0.9643], ["O", 0.1917, 0.2204, 0.7079], ["Sm", 0.2956, 0.8635, 0.6786], ["O", 0.0358, 0.3955, 0.6968], ["N", 0.1792, 0.3757, 0.9595], ["O", 0.999, 0.0084, 0.6443], ["Sm", 0.309, 0.9689, 0.9343], ["O", 0.7534, 0.1937, 0.7051], ["O", 0.7427, 0.8954, 0.9114], ["O", 0.336, 0.1572, 0.6438], ["O", 0.8347, 0.2023, 0.644], ["Sm", 0.9146, 0.812, 0.676], ["O", 0.1558, 0.3447, 0.8415], ["Sm", 0.0194, 0.1851, 0.677], ["O", 0.4595, 0.3587, 0.8715], ["Ti", 0.6301, 0.5283, 0.8721], ["Sm", 0.7608, 0.8909, 0.7402], ["O", 0.736, 0.1149, 0.8604], ["N", 0.1835, 0.3696, 0.6468], ["Sm", 0.9966, 0.6608, 0.7559], ["Sm", 0.1616, 0.5085, 0.8101], ["O", 0.6327, 0.3813, 0.7019], ["Sm", 0.6737, 0.0127, 0.673], ["N", 0.3295, 0.1548, 0.9611], ["Sm", 0.198, 0.1752, 0.86], ["Sm", 0.8163, 0.4702, 0.9271], ["Sm", 0.2139, 0.4354, 0.7321], ["Sm", 0.3944, 0.7956, 0.7468], ["O", 0.4229, 0.4802, 0.7125], ["O", 0.7718, 0.4359, 0.7588], ["O", 0.5756, 0.1963, 0.8229], ["Sm", 0.666, 0.0715, 0.927], ["O", 0.2873, 0.8901, 0.8511], ["O", 0.6696, 0.8275, 0.6447], ["O", 0.5261, 0.7003, 0.7588], ["O", 0.8296, 0.1632, 0.9645], ["O", 0.6809, 0.8326, 0.9655], ["Sm", 0.5942, 0.1954, 0.7367], ["Sm", 0.8806, 0.8086, 0.9348], ["O", 0.8156, 0.6312, 0.6443], ["O", 0.9893, 0.7055, 0.9086], ["Sm", 0.5077, 0.6595, 0.6802], ["O", 0.6551, 0.5744, 0.9117], ["N", 0.5447, 0.4676, 0.8013], ["Sm", 0.3643, 0.9997, 0.8046], ["O", 0.8102, 0.6293, 0.9656], ["O", 0.9984, 0.0011, 0.9638], ["O", 0.387, 0.0667, 0.7073], ["Sm", 0.9636, 0.3265, 0.8656], ["O", 0.6519, 0.6941, 0.8562], ["Sm", 0.5269, 0.7008, 0.93], ["O", 0.911, 0.3519, 0.8143], ["O", 0.5372, 0.8669, 0.7073], ["N", 0.6101, 0.2509, 0.917], ["Sm", 0.1889, 0.0428, 0.7354]]}, "definitions": "The barrier for holes is the channel's valence edge less the insulator's, and that for electrons is the insulator's conduction edge less the channel's. By our own rule, the glass's valence edge passes over one filled level for every 20 anions, which in oxides usually puts it 0.2 to 0.7 eV under the highest, and with nitrogen can put it further. Its conduction edge passes over up to as many empty levels that are spread over fewer than ten atoms.", "notes_on_the_results": {"caveats": ["Half or more of this design's stacks partly crystallised, so its mean barriers aren't those of a wholly amorphous insulator."]}, "run_times": ["r²SCAN and HSE06 on the channel's crystal in our DFT code (8 atoms): 8 s on 16 vCPUs (Intel Xeon).", "melt, quench and vibrations of the glass with PET-MAD, 6 runs (99 atoms): 1,243 to 2,421 s each on 4 vCPUs (AMD EPYC, Intel Xeon).", "r²SCAN relaxation of the glass in our DFT code, 6 runs (99 atoms): 247 to 1,039 s each on 16 vCPUs (AMD EPYC, Intel Xeon).", "levels of the glass in our DFT code, once with HSE06 and twice with dielectric-dependent PBE0, 6 runs (99 atoms): 395 to 1,073 s each on 16 vCPUs (Intel Xeon).", "melt and quench of the insulator on the channel with PET-MAD, 10 runs (271 atoms): 730 to 1,606 s each on 16 vCPUs (AMD EPYC, Intel Xeon).", "r²SCAN relaxation of the stack in our DFT code, 10 runs (367 atoms): 254 to 468 s each on 16 vCPUs (AMD EPYC, Intel Xeon)."]}